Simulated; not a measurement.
{"formula": "Ba3NiON2", "space_group": "P4/mmm", "property": "lattice thermal conductivity", "of": {"temperature_K": 300}, "method": {"name": "the phonons' Boltzmann equation with three-phonon, four-phonon and isotope scattering but none by spins, and wave-like tunnelling between branches, on forces from r²SCAN", "program": "The DFT code, phono3py 4.13 and FourPhonon 1.3, with our own scripts for the force constants", "known_error": "In our tests near 300 K, some in PBEsol, crystals that were too anharmonic for this method or had imaginary modes came out at 0.3 to 4 times the measured value."}, "notes": ["The crystal is taken as perfectly ordered, and any mixing of its elements on one kind of site, as in a solid solution, would usually lower the conductivity, and greatly if their masses differ widely.", "An element's sites are numbered in the order in which the structure lists them.", "Wavevectors q are in the reciprocal axes of the conventional cell.", "The remaining notes are on the crystal's structure and ground state.", "r²SCAN can choose the wrong magnetic order, or give one to a crystal that really has none."], "caution": "Some of these results are doubtful; see the notes after them.", "values": {"conductivity_W_per_m_K": null}, "structure": {"cell": {"a": 4.041, "c": 9.165}, "sites": [["Ba", "1a", 0, 0, 0], ["Ba", "2h", 0.5, 0.5, 0.2937], ["Ni", "1b", 0, 0, 0.5], ["O", "1c", 0.5, 0.5, 0], ["N", "2g", 0, 0, 0.3103]], "relaxed_in": "r²SCAN", "starting_structure": "a calculated one, made by putting other elements into a structure from the Materials Project or the Crystallography Open Database and relaxing it with the learned potential PET-OMat"}, "ground_state": {"method": "r²SCAN", "program": "dft", "energy_above_hull_meV_per_atom": 4, "magnetic_order": "antiferromagnetic", "kind_of_order_is_decided_in_this_method": false}, "notes_on_the_results": {"notes": ["The conductivity isn't settled, since at 300 K the calculated widths of its phonons are on average 8.3% of their frequencies, and we trust this perturbation theory only up to 8%. Without four-phonon scattering, whose calculated rates are unsure once they are so high, the mean width would be 5.5%. The fitted force constants give no imaginary phonon.", "The solution itself came to 1.46 W/(m K), as a mean over directions. That and the figures below may be far off, and count as no values. In our tests, crystals that were too anharmonic mostly came out at 0.4 to 0.9 times their measured conductivities, but CuI at 4 times. The force constants were fitted to the forces in 50 randomly displaced supercells, with Born charges found by perturbation theory with PBEsol+U, on the crystal as relaxed in that, with a U of 6.2 eV on Ni.", "By direction, the solution came to 1.56 W/(m K) in the plane of a and b, and 1.24 along c.", "The forces are those of the antiferromagnetic state that was calculated, at 0 K. Its spins then have less symmetry than the crystal, so the fit averages the force constants over their domains, and misses the harmonic forces by 1.1%. Heat that the spins carry is left out, and so is their scattering of phonons. That scattering would lower the lattice's part, above all where the spins are disordered. In our test at 300 K, MnF₂, MnO and MnTe, and NiO and Fe₂O₃ with a U, came out at 0.7 to 1.4 times their measured conductivities, but Cr₂O₃ at 3.4 times.", "The heat capacity is 1.73 MJ/(m³ K). In displacements as large as classical thermal motion's, the cubic forces are 22% of the harmonic ones. The strongest bonds set that figure, which says little of a loosely held atom. Over all the modes, most of which carry little heat, the phonons' widths are on average 8.3% of their frequencies, and would be 5.5% without four-phonon scattering. Four-phonon collisions make 30% of the scattering of those that carry the heat.", "Half of the heat is carried by phonons below 63 cm⁻¹, and nine tenths below 274, in a spectrum that reaches 802 and whose widest gap runs from 353 to 690. Half is carried by free paths of over 4.2 nm, in modes that hold 3.4% of the heat capacity. Half is carried by phonons that are faster than 1.9 km/s, and half by those that live longer than 2.6 ps. These medians follow whichever modes still carry the heat, so more scattering can raise them.", "By frequency, in steps of 100 cm⁻¹ from zero, the shares of the heat are 68, 15, 9, 3, 0, 0 and 0%, with 5% above 700. By branch, counted from the lowest at each wavevector, the first 6 carry 19, 18, 15, 3, 2 and 4%, and the other 15 together 37%.", "These are the 8 modes with the largest shares of the heat on this mesh of 1,575 wavevectors, each with its number of equivalent wavevectors, its frequency, speed and lifetime, and their joint share: branch 3 at q = (1/15, 0, 1/7), ×8, 32 cm⁻¹, 4.1 km/s, 12 ps, 3.8%; branch 1 at q = (1/15, 1/15, 0), ×4, 15 cm⁻¹, 1.9 km/s, 110 ps, 3.5%; branch 2 at q = (1/15, 1/15, 0), ×4, 18 cm⁻¹, 2.2 km/s, 70 ps, 3.2%; branch 1 at q = (1/15, 0, 0), ×4, 11 cm⁻¹, 2.0 km/s, 76 ps, 3.1%; branch 3 at q = (1/15, 0, 0), ×4, 23 cm⁻¹, 4.2 km/s, 13 ps, 2.5%; branch 1 at q = (2/15, 1/15, 0), ×8, 24 cm⁻¹, 1.8 km/s, 46 ps, 2.2%; branch 3 at q = (0, 0, 1/7), ×2, 26 cm⁻¹, 4.8 km/s, 19 ps, 2.2%; branch 2 at q = (1/15, 0, 1/7), ×8, 19 cm⁻¹, 2.4 km/s, 16 ps, 1.8%. The modes nearest Γ also stand for the longer waves that the mesh misses, so their shares, and those of the lowest frequencies, depend on the mesh. The four-phonon rates are sampled at random, so the lifetime and share of a mode that is scattered mostly that way can be far off.", "It would be 65% higher without four-phonon scattering, 1% higher with one isotope of each element, and 1% lower by relaxation times, which treat every collision as resisting the flow. The rise without four-phonon scattering is more than those collisions' share suggests, partly since it rests on modes with little other scattering, which are sampled coarsely. Tunnelling between modes gives 15% of it, or 0.23 W/(m K), which is left out of the shares of the heat above. Our own correction for the longest sound waves, which phono3py's mesh samples poorly, gives 8% of the conductivity. In grains of 100 nm, whose walls scatter every phonon, it is 1.24 W/(m K), or 85% as much. That includes 0.23 W/(m K) of tunnelling, which was calculated again with the walls' scattering added to the modes' widths. Of the heat in those grains, tunnelling aside, half is carried below 80 cm⁻¹ and nine tenths below 293, and the lowest three branches carry 44%. With tunnelling, the conductivity within such a grain is 1.32 W/(m K) along a, 1.32 along b and 1.08 along c. Tunnelling isn't calculated again for the mean values without four-phonon scattering and with one isotope of each element, but is held at 0.23 W/(m K).", "By the fitted force constants, the lowest optical mode at Γ is 56 cm⁻¹, moving the atoms mostly perpendicular to c, with 81% of its kinetic energy on Ba (69% on Ba1 and 11% on Ba2); and the lowest mode of the waves that double the cell, at Z, is 22 cm⁻¹, moving the atoms mostly perpendicular to c, with 99% of its kinetic energy on Ba (66% on Ba1 and 33% on Ba2). Under 40 cm⁻¹ the fit can be off by tens of cm⁻¹, and can hide a weak instability. A mode can be low because its atoms are heavy, so these shares needn't show which atom is held most loosely.", "At 300 K its phonons are strongly damped. Heat then also shifts their frequencies, which is left out, and can change the value by a third or more.", "A separate calculation of its harmonic spectrum, by frozen waves, found no imaginary mode at its own wavevectors.", "The remaining notes are on the crystal's structure and ground state.", "The magnetic order is undecided, since the states that were compared may fill their orbitals differently.", "Without a U, the gap in r²SCAN of a compound with moments on an open d shell can be several times too narrow."]}, "run_times": {"this_property": ["Drawing of randomly displaced supercells: 1 s on 4 vCPUs (Intel Xeon).", "r²SCAN single point, 54 runs (spin-polarised): from 15 s (42 atoms, 2×2×2 k-mesh) to 89 s (70 atoms, 18 k-points) on 16 vCPUs (AMD EPYC), summing to 30 min.", "PBEsol+U single point, 3 runs (14 atoms, spin-polarised): from 11 s (32 k-points) to 26 s (120 k-points) on 4 vCPUs (AMD EPYC), summing to 62 s.", "PBEsol+U relaxation (14 atoms, 64 k-points, spin-polarised, 6 steps): 11 s on 16 vCPUs (AMD EPYC).", "PBEsol+U single point with band energies, 2 runs (14 atoms, 120 k-points, spin-polarised): 11 s (bands at 25 k-points) and 16 s (bands at 66 k-points) on 16 vCPUs (AMD EPYC).", "PBEsol+U DFPT permittivity and Born charges with their ground state (14 atoms, 72 k-points, further k-points of its own for the field's response, spin-polarised): 1.7 min on 16 vCPUs (AMD EPYC).", "phono3py and FourPhonon, phonon Boltzmann transport with three-phonon scattering and randomly sampled four-phonon processes, after a fit of force constants to given forces (7 atoms, 1,575 three-phonon q-points): 2.6 min on 16 vCPUs (AMD EPYC).", "Together these used 9.4 vCPU-hours."]}}